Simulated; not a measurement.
{"reaction": "Si(OtBu)4 → Si(OtBu)3 + OtBu", "what": "Loss of OtBu from tetrakis(tert-butoxy)silane as a radical, in the gas", "ligands": {"OtBu": "tert-butoxo"}, "about": "Each species is calculated as one uncharged molecule in vacuum, in its lowest form found, whatever its form in a real solid, liquid or vapour. Molecules are chosen to fill series, and some have never been made.", "series": ["Loss of OtBu from M(OtBu)4 as a radical, in the gas", "Loss of X from SiX4 as a radical, in the gas", "Loss of OtBu from Si(OtBu)Z3 as a radical, in the gas"], "method": {"program": "The DFT code, in Gaussian basis sets, with all electrons and scalar relativity (X2C).", "structures": "Shapes, conformers and spins were searched with the learned potential OrbMol-v2. The lowest few of each spin were then relaxed in PBE0-D3(BJ), which also gave the harmonic vibrations. That used x2c-TZVPPall on C and H, and the energies' basis on other atoms.", "energies": "Single points on those structures, each with a search for lower electronic states, in x2c-TZVPPall (quadruple zeta from K on) with added diffuse functions, and with no counterpoise correction. Open shells are unrestricted, and so is a singlet where that lowers it. Each species has the spin that is lowest in ωB97M-V, which is the main method. ωB97M(2) is a double hybrid.", "thermal_terms": "An ideal gas at 1 bar, of rigid rotors with PBE0-D3(BJ)'s unscaled harmonic vibrations. The entropy of modes under about 100 cm⁻¹ is damped by Grimme's formula. Only one conformer counts, so entropies and free energies of floppy molecules are rough. All the methods share these terms, and the spin–orbit shift.", "charges_and_bond_orders": "Intrinsic charges and spin populations come from the DFT code's own form of intrinsic atomic orbitals, and bond orders are Wiberg–Mayer indices in similar orbitals.", "spin_orbit_coupling": "Only degenerate radicals' first-order lowering is counted, from their PBE0 orbitals, or for a free atom from the DFT code's built-in PBE atom."}, "check_against_measurements": "This reaction counts as unchecked, as the check had too few cases like it. On 36 measured main-group bond enthalpies (nearly all to H, halogens or alkyls, and none of them to Ga or In), ωB97M-V is off by a mean of 10 kJ/mol (3.1%), and passes the marks that were set beforehand.", "check_of_the_search": "Of 139 random reactions that were searched again, with 2.5 times the effort and other random starts, 0 of 263 species and 2 of 32 saddles came out over 4 kJ/mol lower. The largest fall in a barrier was 41 kJ/mol (13%). The reaction enthalpies moved by a mean of 0.1 kJ/mol (0.04%). That leaves out 1 whose repeat hadn't ended.", "products_less_reactants": {"enthalpy_at_298_K_kJ_per_mol": {"ωB97M-V": 542.9, "PBE0-D3(BJ)": 502.6, "r²SCAN-D4": 495.6, "ωB97M(2)": 535.1}, "agreement": "The 4 values agree on its sign. They span 47 kJ/mol, or 9% of ωB97M-V's.", "its_parts_kJ_per_mol": {"ωB97M-V electronic energy": 556.3, "spin–orbit shift": -0.8, "PBE0-D3(BJ) zero-point energy": -15.4, "heating to 298 K": 2.8}, "PBE0-D3(BJ)_entropy_at_298_K_J_per_mol_K": 227, "ωB97M-V_Gibbs_energy_at_1_bar_kJ_per_mol": {"298 K": 475, "500 K": 428, "700 K": 380}, "D3(BJ)_dispersion's_part_of_PBE0's_value_kJ_per_mol": 33.3}, "the_broken_bond_in_PBE0-D3(BJ)": {"ligand": "OtBu", "distances_Å": {"Si–O": 1.625}, "bond_order": 0.78, "relaxed_force_constant_N_per_m": 480, "ligand's_intrinsic_charge_e": -0.44, "ligand's_Bader_charge_e": -0.82, "electronic_energy_to_part_the_unrelaxed_fragments_kJ_per_mol": 524, "their_relaxation_afterwards_kJ_per_mol": {"the rest": -3, "the ligand": -6}}, "ceilings_on_the_rate": {"method": "A rough ceiling, as no path was searched: the equilibrium constant, times the rate at which the two products would rejoin if every collision of hard spheres 5 Å across did so, and at most kT/h. A barrier to rejoining, a change of spin or the need to line up makes the real rate lower, perhaps by powers of ten. It's the forward rate alone, in the high-pressure limit, so a small molecule at a reactor's pressure can be far slower, and a surface far faster. The rates aren't checked against measurements, and an error of 10 kJ/mol changes one 8-fold at 300 °C. The methods share their entropies, whose error can be tenfold too, and isn't in the spread.", "200 °C": {"log10_of_the_rate_per_s": {"ωB97M-V": -38.2, "PBE0-D3(BJ)": -33.8, "r²SCAN-D4": -33.0, "ωB97M(2)": -37.4}, "spread_across_methods_in_powers_of_ten": 5.2, "in_ωB97M-V": {"set_by": "the products' parting", "ΔH_kJ_per_mol": 542, "log10_of_the_prefactor_of_exp(−ΔH/RT)_per_s": 21.6}}, "300 °C": {"log10_of_the_rate_per_s": {"ωB97M-V": -27.7, "PBE0-D3(BJ)": -24.1, "r²SCAN-D4": -23.4, "ωB97M(2)": -27.0}, "spread_across_methods_in_powers_of_ten": 4.3, "in_ωB97M-V": {"set_by": "the products' parting", "ΔH_kJ_per_mol": 541, "log10_of_the_prefactor_of_exp(−ΔH/RT)_per_s": 21.6}}, "400 °C": {"log10_of_the_rate_per_s": {"ωB97M-V": -20.4, "PBE0-D3(BJ)": -17.3, "r²SCAN-D4": -16.7, "ωB97M(2)": -19.8}, "spread_across_methods_in_powers_of_ten": 3.7, "in_ωB97M-V": {"set_by": "the products' parting", "ΔH_kJ_per_mol": 540, "log10_of_the_prefactor_of_exp(−ΔH/RT)_per_s": 21.5}}}, "species": [{"species": "Si(OtBu)4", "name": "tetrakis(tert-butoxy)silane", "formula": "C16H36O4Si", "spin": "singlet", "starts_relaxed": {"by the learned potential": 48, "by DFT, until clearly higher": 2}, "in_PBE0-D3(BJ)": {"bonds_to_the_centre": [{"ligand": "OtBu", "count": 4, "distances_Å": {"Si–O": 1.625}, "bond_order": 0.78, "relaxed_force_constant_N_per_m": 480, "ligand's_intrinsic_charge_e": -0.44}], "angles_degrees": {"O–Si–O": [107, 114]}, "centre's_charge_e": {"intrinsic": 1.76, "Bader": 3.28}, "dipole_moment_D": 0.0, "highest_filled_level_eV": -7.63, "orbital_gap_eV": 7.39, "zero_point_energy_kJ_per_mol": 1333.4, "entropy_at_298_K_J_per_mol_K": 717, "strongest_harmonic_infrared_bands_[cm⁻¹,km/mol]": [[1079, 391], [1093, 801], [1223, 494], [1392, 151], [3138, 296]], "atoms_Å": "Si 0.000 0.000 0.000; C 2.103 1.536 2.306; C 2.009 1.748 0.802; C 3.388 1.969 0.206; C 1.099 2.925 0.482; O 1.516 0.547 0.204; H 1.117 1.329 2.720; H 2.514 2.422 2.794; H 2.757 0.689 2.524; H 3.857 2.858 0.633; H 4.027 1.108 0.408; H 3.317 2.098 -0.875; H 1.508 3.842 0.911; H 1.009 3.059 -0.596; H 0.101 2.769 0.894; C -1.344 2.018 -3.086; C -0.745 0.716 -2.582; C 0.705 0.594 -3.024; C -1.558 -0.472 -3.074; O -0.840 0.772 -1.157; H -0.771 2.868 -2.711; H -2.373 2.118 -2.738; H -1.341 2.049 -4.177; H 1.149 -0.331 -2.655; H 0.766 0.593 -4.114; H 1.294 1.432 -2.647; H -1.153 -1.400 -2.669; H -1.541 -0.524 -4.164; H -2.596 -0.376 -2.751; C 1.040 -2.539 1.571; C 0.914 -2.626 0.057; C 2.284 -2.554 -0.600; C 0.196 -3.905 -0.341; O 0.111 -1.558 -0.448; H 1.541 -1.617 1.868; H 1.622 -3.382 1.948; H 0.055 -2.562 2.041; H 2.773 -1.613 -0.351; H 2.914 -3.380 -0.266; H 2.182 -2.616 -1.685; H 0.077 -3.947 -1.424; H -0.795 -3.941 0.115; H 0.760 -4.782 -0.018; C -2.844 -0.981 0.971; C -2.177 0.162 1.723; C -2.829 1.490 1.369; C -2.241 -0.083 3.220; O -0.787 0.238 1.402; H -2.791 -0.822 -0.107; H -2.358 -1.929 1.203; H -3.896 -1.053 1.255; H -2.737 1.683 0.300; H -2.343 2.302 1.912; H -3.888 1.482 1.637; H -1.731 0.721 3.754; H -1.752 -1.025 3.472; H -3.277 -0.126 3.562"}}, {"species": "Si(OtBu)3", "name": "tris(tert-butoxo)silicon", "formula": "C12H27O3Si", "spin": "doublet", "⟨S²⟩_in_ωB97M-V": 0.751, "starts_relaxed": {"by the learned potential": 48, "by DFT, until clearly higher": 2}, "in_PBE0-D3(BJ)": {"bonds_to_the_centre": [{"ligand": "OtBu", "count": 3, "distances_Å": {"Si–O": 1.638}, "bond_order": 0.83, "relaxed_force_constant_N_per_m": 438, "ligand's_intrinsic_charge_e": -0.43}], "angles_degrees": {"O–Si–O": [108]}, "centre's_charge_e": {"intrinsic": 1.28, "Bader": 2.45}, "centre's_intrinsic_spin_population": 0.73, "dipole_moment_D": 0.25, "highest_filled_level_eV": -5.17, "orbital_gap_eV": 3.86, "zero_point_energy_kJ_per_mol": 996.8, "entropy_at_298_K_J_per_mol_K": 621, "strongest_harmonic_infrared_bands_[cm⁻¹,km/mol]": [[1045, 295], [1064, 716], [1217, 405], [1391, 135], [3136, 258]], "atoms_Å": "Si 0.000 0.000 0.000; C -3.414 0.674 0.333; C -2.234 1.633 0.349; C -2.590 2.938 -0.341; C -1.772 1.894 1.775; O -1.178 1.056 -0.425; H -3.724 0.479 -0.694; H -3.137 -0.273 0.796; H -4.261 1.099 0.877; H -1.732 3.612 -0.343; H -2.882 2.749 -1.375; H -3.419 3.432 0.169; H -1.514 0.959 2.276; H -2.567 2.377 2.348; H -0.897 2.547 1.782; C 1.934 1.484 -1.984; C 1.288 0.194 -2.467; C 2.330 -0.723 -3.083; C 0.173 0.489 -3.457; O 0.730 -0.531 -1.367; H 2.704 1.273 -1.240; H 2.399 2.011 -2.821; H 1.189 2.147 -1.539; H 3.115 -0.946 -2.360; H 2.785 -0.257 -3.959; H 1.868 -1.663 -3.391; H 0.567 1.004 -4.336; H -0.296 -0.442 -3.781; H -0.589 1.115 -2.993; C 1.288 -2.421 1.537; C -0.164 -2.557 1.102; C -1.018 -3.056 2.254; C -0.281 -3.483 -0.098; O -0.702 -1.282 0.738; H 1.680 -3.389 1.856; H 1.907 -2.062 0.711; H 1.375 -1.721 2.369; H -2.064 -3.114 1.949; H -0.944 -2.375 3.104; H -0.695 -4.048 2.574; H -1.323 -3.558 -0.413; H 0.304 -3.096 -0.932; H 0.079 -4.483 0.152"}}, {"species": "OtBu", "name": "tert-butoxyl radical", "formula": "C4H9O", "smiles": "CC(C)(C)[O]", "spin": "doublet", "⟨S²⟩_in_ωB97M-V": 0.754}], "run_times": ["search over shapes, conformers and spins, with the learned potential OrbMol-v2, 3 runs (14 to 57 atoms): 17 to 446 s each on 4 vCPUs (AMD EPYC, Intel Xeon).", "PBE0-D3(BJ) relaxations and vibrations, in the DFT code (57 atoms): 417 s on 32 vCPUs (AMD EPYC).", "single points in four functionals, with PBE0's charges and bond orders, in the DFT code (57 atoms): 286 s on 32 vCPUs (AMD EPYC).", "PBE0-D3(BJ) relaxations and vibrations, in the DFT code (43 atoms): 613 s on 16 vCPUs (AMD EPYC).", "single points in four functionals, with PBE0's charges and bond orders, in the DFT code (43 atoms): 264 s on 16 vCPUs (AMD EPYC).", "PBE0-D3(BJ) relaxations and vibrations, in the DFT code (14 atoms): 50 s on 4 vCPUs (AMD EPYC).", "single points in four functionals, with PBE0's charges and bond orders, in the DFT code (14 atoms): 85 s on 4 vCPUs (AMD EPYC).", "PBE0-D3(BJ) single points of the two unrelaxed fragments, in the DFT code (43 atoms): 24 s on 16 vCPUs (AMD EPYC)."]}